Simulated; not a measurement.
{"formula": "K2Mg2AsP", "space_group": "P4mm", "property": "relaxed structure and formation energy", "method": {"name": "r²SCAN+rVV10", "program": "dft"}, "notes": ["A learned potential took the relaxation's first steps, and DFT finished it. No distortion of lower symmetry was looked for, except any that an order of spins or orbitals brings, so the crystal may be unstable against one.", "The hull is built from a list of measured and predicted phases of these elements, in the same method. Most of those were relaxed by a learned potential and then loosely by DFT, which in a few left the potential's cell as it was.", "A label such as K1 counts that element's sites, in the structure's order.", "The formation energy is relative to bcc K, hcp Mg, grey As and black P (measured enthalpies usually start from red P or else from white P, which lies higher).", "Our list of phases has no other structure of this formula, so none was compared.", "The gap in r²SCAN+rVV10 is typically 20 to 30% too narrow, by our tests."], "values": {"formation_energy_eV_per_atom": -0.832, "energy_above_hull_meV_per_atom": 2, "cohesive_energy_eV_per_atom": 2.85, "band_gap_eV": 2.04, "gap_is_direct": false, "least_direct_gap_eV": 2.09, "density_g_per_cm3": 2.53, "volume_Å3_per_atom": 25.45, "magnetic_order": "none", "dimensions_of_bonding": 3, "is_polar": true, "nearest_neighbours_Å": {"Mg–P": 2.64, "Mg–As": 2.69, "K–As": 3.42}, "neighbours": {"K1": "1 As at 3.42 Å and 4 P at 3.43 Å [KAsP₄ square pyramid]", "K2": "4 As at 3.42 Å and 1 P at 3.43 Å [KAs₄P square pyramid]", "Mg": "2 P at 2.64 Å and 2 As at 2.69 Å [MgP₂As₂ tetrahedron, angles 107 to 116°]", "As": "4 Mg at 2.69 Å and 5 K at 3.42 Å", "P": "4 Mg at 2.64 Å and 5 K at 3.43 Å"}, "shortest_distances_of_other_pairs_Å": {"Mg–Mg": 3.17, "K–Mg": 3.51, "K–K": 3.81}, "lowest_mixture_of_other_formulas": [{"formula": "KMgAs", "space_group": "P4/nmm", "share_of_atoms": 0.5, "formation_energy_eV_per_atom": -0.853, "structure_is_from": "the Materials Project"}, {"formula": "KMgP", "space_group": "P4/nmm", "share_of_atoms": 0.5, "formation_energy_eV_per_atom": -0.816, "structure_is_from": "the Materials Project"}], "energy_above_that_mixture_meV_per_atom": 2}, "structure": {"cell": {"a": 4.481, "c": 7.607}, "sites": [["K", "1a", 0, 0, 0], ["K", "1b", 0.5, 0.5, 0.2791], ["Mg", "2c", 0.5, 0, 0.645], ["As", "1a", 0, 0, 0.4495], ["P", "1b", 0.5, 0.5, 0.8278]], "relaxed_in": "r²SCAN+rVV10", "before_relaxation": {"source": "a calculated one from the Open Quantum Materials Database", "space_group": "P4mm", "cell": {"a": 4.505, "c": 7.758}, "sites": [["K", "1a", 0, 0, 0], ["K", "1b", 0.5, 0.5, 0.2883], ["Mg", "2c", 0.5, 0, 0.6501], ["As", "1a", 0, 0, 0.4536], ["P", "1b", 0.5, 0.5, 0.8306]]}}, "notes_on_the_results": {"notes": ["Through its 2 As and 2 P, Mg shares edges with 4 Mg, and corners with 4 Mg (Mg–As/P–Mg 113 to 116°). That count leaves out K.", "No moments survive from a start with parallel spins.", "The band gap is indirect, from Z to Γ. The least direct gap lies at Γ."], "on_the_method": {"known_error": "On compounds with a large volume per atom in our tests, it missed measured formation enthalpies by 0.06 eV per atom and volumes by 1.7% on average. Its competing phases and elements may have used any of our builds. Put on one zero, their energies agreed within 0.13 meV per atom in nine of ten, but about one magnetic run in fifty ended in another state."}}, "run_times": {"relaxation_and_ground_state": ["The learned potential PET-MAD, first guess at the structure, which DFT may not use (6 atoms): 13 s on 4 vCPUs (AMD EPYC).", "r²SCAN+rVV10 single point, 2 runs (6 atoms): 13 s (75 k-points, spin-polarised) and 15 s (294 k-points) on 4 vCPUs (Intel Xeon).", "r²SCAN+rVV10 relaxation (6 atoms, 75 k-points, 5 steps): 15 s on 4 vCPUs (Intel Xeon).", "r²SCAN+rVV10 single point with band energies, 2 runs (6 atoms, 75 k-points): 8 s (bands at 12 k-points) and 14 s (bands at 64 k-points) on 4 vCPUs (Intel Xeon).", "Together these used 5.2 vCPU-minutes."]}}